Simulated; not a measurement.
{"formula": "CsFeScS3", "space_group": "Cmcm", "property": "relaxed structure and formation energy", "method": {"name": "r²SCAN", "program": "dft", "known_error": "On compounds other than oxides and halides in our tests, it missed measured formation enthalpies by 0.06 eV per atom and volumes by 1.6% on average. Its competing phases and elements may have used any of our builds. Put on one zero, their energies agreed within 0.13 meV per atom in nine of ten, but about one magnetic run in fifty ended in another state."}, "notes": ["A learned potential took the relaxation's first steps, and DFT finished it. No distortion of lower symmetry was looked for, except any that an order of spins or orbitals brings, so the crystal may be unstable against one.", "The hull is built from a list of measured and predicted phases of these elements, in the same method. Most of those were relaxed by a learned potential and then loosely by DFT, which in a few left the potential's cell as it was.", "In our tests the cohesive energies of 22 transition metals missed by 0.4 eV per atom on average, and a compound carries its elements' errors in proportion.", "A label such as S1 counts that element's sites, in the structure's order.", "Our list of phases has no other structure of this formula, so none was compared.", "Its gap is called direct or indirect in the zone of the magnetic cell, which is twice as large as the crystal's primitive cell and folds its bands.", "r²SCAN's large moments can open a gap in a chalcogenide or pnictide of Fe, Co or Ni that is really a metal, as FeSe is, though a real gap may also be over twice as wide.", "r²SCAN can choose the wrong magnetic order, or give one to a crystal that really has none.", "r²SCAN puts the magnetic metals Cr, Fe and Co too low in energy beside many of their compounds, so this crystal's energy above the hull may be too high."], "structure": {"cell": {"a": 3.85, "b": 15.614, "c": 9.977}, "sites": [["Cs", "4c", 0, 0.2576, 0.25], ["Fe", "4c", 0, 0.5291, 0.25], ["Sc", "4a", 0, 0, 0], ["S", "4c", 0, 0.9459, 0.25], ["S", "8f", 0, 0.3924, 0.5566]], "relaxed_in": "r²SCAN", "before_relaxation": {"source": "a calculated one from the Open Quantum Materials Database", "space_group": "Cmcm", "cell": {"a": 3.857, "b": 15.604, "c": 9.967}, "sites": [["Cs", "4c", 0, 0.2584, 0.25], ["Fe", "4c", 0, 0.5322, 0.25], ["Sc", "4a", 0, 0, 0], ["S", "4c", 0, 0.948, 0.25], ["S", "8f", 0, 0.392, 0.5563]]}}, "values": {"formation_energy_eV_per_atom": -1.54, "energy_above_hull_meV_per_atom": 22, "cohesive_energy_eV_per_atom": 4.58, "band_gap_eV": 0.06, "gap_is_direct": true, "least_direct_gap_eV": 0.06, "density_g_per_cm3": 3.65, "volume_Å3_per_atom": 24.99, "magnetic_order": "antiferromagnetic", "kind_of_order_is_decided_in_this_method": true, "net_moment_μB_per_formula_unit": 0.0, "dimensions_of_bonding": 3, "is_polar": false, "nearest_neighbours_Å": {"Fe–S": 2.29, "Sc–S": 2.62, "Cs–S": 3.51}, "neighbours": {"Cs": "8 S (2 at 3.51, 4 at 3.59 and 2 at 3.71 Å)", "Fe": "4 S (2 at 2.29 and 2 at 2.32 Å) and 4 Sc at 3.18 Å [FeS₄ tetrahedron, angles 107 to 115°]", "Sc": "6 S (4 at 2.62 and 2 at 2.63 Å) and 4 Fe at 3.18 Å [ScS₆ octahedron, angles 85 to 95°]", "S1": "2 Fe at 2.32 Å (112° apart), 2 Sc at 2.63 Å and 2 Cs at 3.51 Å", "S2": "1 Fe at 2.29 Å, 2 Sc at 2.62 Å and 3 Cs (2 at 3.59 and 1 at 3.71 Å)"}, "shortest_distances_of_other_pairs_Å": {"Cs–Cs": 3.85, "Fe–Fe": 3.85, "Sc–Sc": 3.85}, "lowest_mixture_of_other_formulas": [{"formula": "CsSc3S5", "space_group": "Pnma", "share_of_atoms": 0.5, "formation_energy_eV_per_atom": -2.153, "structure_is_from": "OQMD"}, {"formula": "CsFeS2", "space_group": "Immm", "share_of_atoms": 0.444, "formation_energy_eV_per_atom": -1.094, "structure_is_from": "the Materials Project"}, {"formula": "Fe", "share_of_atoms": 0.056}], "energy_above_that_mixture_meV_per_atom": 22}, "notes_on_the_results": {"notes": ["Through its 4 S, Fe shares edges with 4 Sc, and corners with 2 Fe (Fe–S–Fe 112°). Through its 6 S, Sc shares edges with 4 Fe and 2 Sc, and corners with 2 Sc (Sc–S–Sc 143°). That count leaves out Cs.", "The formation energy is relative to bcc Cs, ferromagnetic bcc Fe, hcp Sc (ferromagnetic in r²SCAN, unlike the real metal; the moments lower that metal by about 40 meV per Sc atom) and orthorhombic S₈."]}, "run_times": {"relaxation_and_ground_state": ["The learned potential PET-OMat, first guess at the structure, which DFT may not use (12 atoms): 7 s on 4 vCPUs (AMD EPYC).", "r²SCAN single point, 5 runs (12 atoms): from 15 s (120 k-points, light settings) to 35 s (120 k-points, spin-polarised, light settings) on 4 vCPUs (Intel Xeon), summing to 2.1 min.", "r²SCAN single point, 11 runs (spin-polarised): from 7 s (12 atoms, 180 k-points, light settings) to 63 s (24 atoms, 150 k-points) on 16 vCPUs, summing to 5.5 min.", "r²SCAN relaxation, 2 runs (spin-polarised): 24 s (12 atoms, 144 k-points, 5 steps) and 42 s (24 atoms, 60 k-points, 4 steps) on 16 vCPUs (Intel Xeon).", "r²SCAN single point (12 atoms, 144 k-points, spin-polarised, light settings): 25 s on 16 vCPUs (Intel Xeon).", "r²SCAN single point with band energies, 6 runs (24 atoms, 150 k-points, spin-polarised): from 57 s to 90 s (both of those: bands at 10 k-points) on 16 vCPUs, summing to 7.5 min.", "Together these used 4.0 vCPU-hours."]}}